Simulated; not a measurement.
{"formula": "Cu2HgSiTe3S", "space_group": "Cm", "property": "electric field gradients and quadrupole couplings", "method": {"name": "r²SCAN+rVV10", "program": "dft", "known_error": "These runs use's own PAW data, which differ from the ground state's."}, "notes": ["The gradients are for atoms at rest. Vzz is the tensor's principal value of largest size. A coupling is the size of eQVzz/h, for the isotope's tabulated quadrupole moment Q (Stone, IAEA, INDC(NDS)-0833, 2021). A site's number counts its element's sites in the structure's order.", "Spin–orbit coupling is left out, which can move the gradients at and beside Hg and Te. In our tests it moved some heavy elements' by next to nothing, and Bi's in Bi₂Se₃ by over half.", "We haven't compared a gradient at Hg with measurement, so the known error doesn't cover it.", "The remaining notes are on the crystal's structure and ground state.", "The ground state's two gaps alone don't show whether spin–orbit coupling has inverted the bands.", "r²SCAN+rVV10 puts Cu's and Ag's filled d levels too high, so such a compound's gap is typically 0.6 to 1.1 eV too narrow, and can close."], "caution": "Some of these results are doubtful; see the notes after them.", "values": {"sites": {"Cu": {"Vzz_1e21_V_per_m2": -2.03, "asymmetry": 0.36, "isotope": "63Cu", "quadrupole_coupling_size_MHz": 10.8, "highest_NQR_line_MHz": 5.52}, "Hg": {"Vzz_1e21_V_per_m2": 19.3, "asymmetry": 0.54, "Vzz_axis": "at 19° to its shortest bond (to S)", "isotope": "201Hg", "quadrupole_coupling_size_MHz": 180, "highest_NQR_line_MHz": 94.4}, "Si": {"Vzz_1e21_V_per_m2": -0.61, "asymmetry": 0.36}, "Te1": {"Vzz_1e21_V_per_m2": 35.6, "asymmetry": 0.5}, "Te2": {"Vzz_1e21_V_per_m2": 34.3, "asymmetry": 0.99}, "S": {"Vzz_1e21_V_per_m2": 9.44, "asymmetry": 0.05, "isotope": "33S", "quadrupole_coupling_size_MHz": 15.8, "highest_NQR_line_MHz": 7.92}}}, "structure": {"cell": {"a": 8.411, "b": 8.466, "c": 7.002, "beta": 125.91}, "sites": [["Cu", "4b", 0, 0.2233, 0], ["Hg", "2a", 0.5018, 0, 0.4775], ["Si", "2a", 0.0093, 0, 0.455], ["Te", "2a", 0.6353, 0, 0.1895], ["Te", "4b", 0.1296, 0.2261, 0.7465], ["S", "2a", 0.0992, 0, 0.2227]], "relaxed_in": "r²SCAN+rVV10", "starting_structure": "a calculated one from the Open Quantum Materials Database"}, "ground_state": {"method": "r²SCAN+rVV10", "program": "dft", "energy_above_hull_meV_per_atom": 45, "magnetic_order": "none"}, "notes_on_the_results": {"notes": ["Where the asymmetry is near 1, Vzz's sign and axis say little."]}, "run_times": {"this_property": ["r²SCAN+rVV10 single point with electric field gradients (8 atoms, 200 k-points): 55 s on 4 vCPUs (Intel Xeon)."]}}